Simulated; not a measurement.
{"formula": "Ag2TeSe2S", "space_group": "Cmc2_1", "property": "band gap", "method": {"name": "HSE06, without phonons or spin–orbit coupling, but for the values that name the coupling", "program": "dft", "known_error": "In our tests on 80 compounds of Cu or Ag, HSE06 missed the measured gap by 0.35 eV on average, and was usually too narrow."}, "notes": ["HSE06's band edges were sought on its k-mesh, at points where the ground state's bands lie at or near their edges, and where its own levels pointed to a narrower gap. So a place that symmetry doesn't fix is usually taken from those bands, and is only rough.", "The change that spin–orbit coupling makes to the gap is from HSE06 made self-consistent with it.", "Coordinates of k are in the reciprocal axes of the conventional cell."], "caution": "The crystal's structure or ground state is in some doubt; see the notes after the results.", "values": {"band_gap_eV": 1.95, "gap_type": "indirect", "valence_top_at": "near k = (0, 0.67, 0)", "conduction_bottom_at": "near k = (1, 0.11, 0.31)", "least_direct_gap_eV": 2.06, "least_direct_gap_at": "near k = (0, 0.67, 0)", "band_gap_with_spin_orbit_eV": 1.87, "least_direct_gap_with_spin_orbit_eV": 1.95}, "structure": {"cell": {"a": 11.324, "b": 8.804, "c": 6.571}, "sites": [["Ag", "8b", 0.1424, 0.1488, 0], ["Te", "4a", 0, 0.2918, 0.4685], ["Se", "8b", 0.1824, 0.1361, 0.3963], ["S", "4a", 0, 0.3232, 0.8306]], "relaxed_in": "r²SCAN+rVV10", "starting_structure": "a calculated one from the Alexandria database"}, "ground_state": {"method": "r²SCAN+rVV10", "program": "dft", "energy_above_hull_meV_per_atom": 63, "band_gap_eV": 1.35, "band_gap_with_spin_orbit_eV": 1.3, "magnetic_order": "none"}, "notes_on_the_results": {"notes": ["The remaining notes are on the crystal's structure and ground state.", "Another structure of this formula, one from OQMD in space group Cc, lies 60 meV per atom below the crystal."]}, "run_times": {"this_property": ["HSE06 single point with band energies, 2 runs (12 atoms): 23 s (3×3×3 k-mesh, bands at 1 k-point) and 55 s (54 k-points, bands at 8 k-points) on 16 vCPUs (AMD EPYC).", "HSE06+SOC single point with band energies (12 atoms, 3×3×3 k-mesh, bands at 1 k-point): 1.8 min on 32 vCPUs (AMD EPYC).", "Together these used 79 vCPU-minutes."]}}